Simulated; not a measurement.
{"formula": "Sc4Ir2Zn", "space_group": "R-3m", "property": "electric field gradients and quadrupole couplings", "method": {"name": "r²SCAN", "program": "dft", "known_error": "These runs use's own PAW data, which differ from the ground state's."}, "notes": ["The gradients are for atoms at rest. Vzz is the tensor's principal value of largest size. A coupling is the size of eQVzz/h, for the isotope's tabulated quadrupole moment Q (Stone, IAEA, INDC(NDS)-0833, 2021). A site's number counts its element's sites in the structure's order.", "Spin–orbit coupling is left out, which can move the gradients at and beside Ir. In our tests it moved some heavy elements' by next to nothing, and Bi's in Bi₂Se₃ by over half."], "caution": "Some of these results are doubtful; see the notes after them.", "structure": {"cell": {"a": 4.582, "c": 21.922}, "sites": [["Sc", "6c", 0, 0, 0.1296], ["Sc", "6c", 0, 0, 0.381], ["Ir", "6c", 0, 0, 0.2532], ["Zn", "3a", 0, 0, 0]], "relaxed_in": "r²SCAN", "starting_structure": "a calculated one from the Alexandria database"}, "values": {"sites": {"Sc1": {"Vzz_1e21_V_per_m2": -2.63, "asymmetry": 0.0, "isotope": "45Sc", "quadrupole_coupling_size_MHz": 14.0, "highest_NQR_line_MHz": 3.0}, "Sc2": {"Vzz_1e21_V_per_m2": 2.59, "asymmetry": 0.0, "isotope": "45Sc", "quadrupole_coupling_size_MHz": 13.8, "highest_NQR_line_MHz": 2.95}, "Ir": {"Vzz_1e21_V_per_m2": 5.59, "asymmetry": 0.0, "Vzz_axis": "along c (towards a neighbouring Sc)", "isotope": "191Ir", "quadrupole_coupling_size_MHz": 110, "highest_NQR_line_MHz": 55.1}, "Zn": {"Vzz_1e21_V_per_m2": -0.35, "asymmetry": 0.0, "isotope": "67Zn", "quadrupole_coupling_size_MHz": 1.02, "highest_NQR_line_MHz": 0.307}}}, "ground_state": {"method": "r²SCAN", "program": "dft", "energy_above_hull_meV_per_atom": 15, "magnetic_order": "none"}, "notes_on_the_results": {"notes": ["By Löwdin's projections in the DFT code, Ir's d orbitals hold 8.21 electrons, and dxy + dx²−y² − (dxz + dyz)/2 − dz² is +0.01, with z along the axis of Vzz. These counts move charge from anions to cations, so they compare only between sites with like neighbours, and to about 0.03 electron. A positive imbalance makes Vzz more positive, but uneven p orbitals, which aren't counted, often outweigh it.", "The gradient at Ir is less sure than the known error says.", "At Sc1, Sc2 and Zn, a coarser mesh of k-points may change the gradient by up to a quarter, or by 0.04 × 10²¹ V/m² where it is small."]}, "run_times": {"this_property": ["r²SCAN single point with electric field gradients (7 atoms, 2,916 k-points): 58 s on 4 vCPUs (Intel Xeon).", "r²SCAN single point with electric field gradients on a coarser k-mesh as a check (7 atoms, 1,372 k-points): 21 s on 4 vCPUs (Intel Xeon).", "r²SCAN single point (7 atoms, 864 k-points): 17 s on 4 vCPUs (AMD EPYC).", "Together these used 6.4 vCPU-minutes."]}}